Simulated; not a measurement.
{"formula": "NiCu2Al3", "space_group": "Cmmm", "property": "relaxed structure and formation energy", "method": {"name": "r²SCAN", "program": "dft", "known_error": "On alloys and other crystals with few anions or none in our tests, it missed measured formation enthalpies by 0.05 eV per atom and volumes by 1.5% on average. Its competing phases and elements may have used any of our builds. Put on one zero, their energies agreed within 0.13 meV per atom in nine of ten, but about one magnetic run in fifty ended in another state."}, "notes": ["A learned potential took the relaxation's first steps, and DFT finished it. No distortion of lower symmetry was looked for, except any that an order of spins or orbitals brings, so the crystal may be unstable against one.", "The hull is built from a list of measured and predicted phases of these elements, in the same method. Most of those were relaxed by a learned potential and then loosely by DFT, which in a few left the potential's cell as it was.", "In our tests the cohesive energies of 22 transition metals missed by 0.4 eV per atom on average, and a compound carries its elements' errors in proportion.", "The states at the Fermi level are averaged over about 0.1 eV.", "A label such as Al1 counts that element's sites, in the structure's order.", "The formation energy is relative to ferromagnetic fcc Ni, fcc Cu and fcc Al."], "values": {"formation_energy_eV_per_atom": -0.357, "energy_above_hull_meV_per_atom": 57, "cohesive_energy_eV_per_atom": 4.23, "band_gap_eV": 0.0, "states_at_fermi_level_per_eV_per_atom": 0.15, "unenhanced_sommerfeld_coefficient_mJ_per_K2_per_mol_of_atoms": 0.36, "density_g_per_cm3": 5.89, "volume_Å3_per_atom": 12.54, "magnetic_order": "none", "dimensions_of_bonding": 3, "is_polar": false, "nearest_neighbours_Å": {"Ni–Al": 2.46, "Cu–Cu": 2.49}, "neighbours": {"Ni": "8 Al (4 at 2.46 and 4 at 2.52 Å) and 4 Cu at 2.94 Å", "Cu": "2 Cu at 2.49 Å, 8 Al (4 at 2.52, 2 at 2.58 and 2 at 2.97 Å) and 2 Ni at 2.94 Å [2 more Cu at 2.96 Å]", "Al1": "4 Ni at 2.52 Å, 4 Cu at 2.58 Å and 6 Al (4 at 2.83 and 2 at 2.96 Å)", "Al2": "2 Ni at 2.46 Å, 6 Cu (4 at 2.52 and 2 at 2.97 Å) and 6 Al (2 at 2.75, 2 at 2.83 and 2 at 2.96 Å)"}, "shortest_distances_of_other_pairs_Å": {"Ni–Ni": 2.96}, "lowest_mixture_of_other_formulas": [{"formula": "Ni3CuAl6", "space_group": "Pm", "share_of_atoms": 0.351, "formation_energy_eV_per_atom": -0.556, "structure_is_from": "our own calculations"}, {"formula": "Cu9Al4", "space_group": "P-43m", "share_of_atoms": 0.342, "formation_energy_eV_per_atom": -0.23, "structure_is_from": "the Materials Project"}, {"formula": "NiCuAl3", "space_group": "P3m1", "share_of_atoms": 0.307, "formation_energy_eV_per_atom": -0.457, "structure_is_from": "our own calculations"}], "energy_above_that_mixture_meV_per_atom": 57}, "structure": {"cell": {"a": 2.964, "b": 12.467, "c": 4.074}, "sites": [["Ni", "2a", 0, 0, 0], ["Cu", "4j", 0, 0.1695, 0.5], ["Al", "2c", 0.5, 0, 0.5], ["Al", "4i", 0, 0.3427, 0]], "relaxed_in": "r²SCAN", "before_relaxation": {"source": "a calculated one from the Alexandria database", "space_group": "Cmmm", "cell": {"a": 2.984, "b": 12.637, "c": 4.111}, "sites": [["Ni", "2a", 0, 0, 0], ["Cu", "4j", 0, 0.1692, 0.5], ["Al", "2c", 0.5, 0, 0.5], ["Al", "4i", 0, 0.343, 0]]}}, "notes_on_the_results": {"notes": ["Another structure of this formula, one from Alexandria in space group P4/mmm, lies 18 meV per atom below the crystal. That structure has a formation energy of −0.375 eV per atom and 12.5 Å³ per atom, and is listed with 6 atoms in its primitive cell. On its own mesh of k-points, that structure's gap is zero in r²SCAN.", "No lower state came from starting with parallel spins."]}, "run_times": {"relaxation_and_ground_state": ["The learned potential PET-OMat, first guess at the structure, which DFT may not use (6 atoms): 15 s on 4 vCPUs (AMD EPYC).", "r²SCAN single point, 5 runs (6 atoms): from 9 s (120 k-points, spin-polarised) to 26 s (1,120 k-points) on 4 vCPUs (Intel Xeon), summing to 81 s.", "r²SCAN relaxation (6 atoms, 560 k-points, 6 steps): 32 s on 4 vCPUs (Intel Xeon).", "r²SCAN relaxation (6 atoms, 1,120 k-points, 5 steps): 9 s on 16 vCPUs (AMD EPYC).", "r²SCAN single point with band energies (6 atoms, 640 k-points, bands at 491 k-points): 5 s on 16 vCPUs (AMD EPYC).", "Together these used 12 vCPU-minutes."]}}